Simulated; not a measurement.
{"formula": "Zr3AuO", "space_group": "Cmcm", "property": "orbital make-up of the electronic states", "method": {"name": "r²SCAN, with Löwdin's projections of the states", "program": "our DFT code", "known_error": "In our tests on 61 crystals, our DFT code and VASP agreed within 0.05 eV on a centre and 1 point on a share nine times in ten, but another choice of orbitals often changes a share by 10 to 60% of itself, and typically moves a centre by 0.1 eV, or by 0.3 for an early metal's d and 0.7 for a metal's p."}, "notes": ["Our DFT code projects the states on free atoms' orbitals, made orthogonal by Löwdin's method, and our own script averages over energy, so counts and shares are approximate.", "A shell's centre is the mean energy of the middle 80% of its filled states, over all its element's atoms, and its marks are the means around their 10% and 90% points. Its count includes its share of the bonds, so a formally empty shell has one too.", "What a shell has below the lowest energy that is counted, as in the 2s bands of N, O and F, is left out, so its count can be short.", "Energies are from the Fermi level, and states are counted down to −12 eV. A shell may have gaps between its marks, so its centre is a mean and needn't be a level. Weight in a distant band can pull a mark far out, and the centre too.", "Densities of states are of both spins, and are converged to about 5%, except beside narrow peaks and in dips. Those at the Fermi level are averaged over about 0.1 eV, so beside a steep edge they take in its tail.", "The rest of the states lies in shells that aren't named, such as most elements' outer s, or in no orbital, as between the atoms. Most metals' empty p shells aren't projected on, so their neighbours' counts and shares take in part of that weight.", "These states are calculated without spin–orbit coupling, which would split Au 5d."], "structure": {"cell": {"a": 3.422, "b": 11.325, "c": 9.029}, "sites": [["Zr", "4c", 0, 0.0491, 0.25], ["Zr", "8f", 0, 0.3729, 0.0469], ["Au", "4c", 0, 0.754, 0.25], ["O", "4a", 0, 0, 0]], "relaxed_in": "r²SCAN", "starting_structure": "a calculated one, made by putting other elements into a structure from the Materials Project or the Crystallography Open Database and relaxing it with the learned potential PET-OMat"}, "values": {"filled_shells": {"Zr 4d": {"electrons_per_atom": 3.0, "centre_eV": -2.26, "lower_mark_eV": -6.8, "upper_mark_eV": -0.4}, "Au 5d": {"electrons_per_atom": 9.4, "centre_eV": -5.56, "lower_mark_eV": -5.9, "upper_mark_eV": -4.7}, "O 2p": {"electrons_per_atom": 4.8, "centre_eV": -7.34, "lower_mark_eV": -7.8, "upper_mark_eV": -5.9}}, "states_at_the_fermi_level_per_eV_per_atom": 0.65, "mean_states_per_eV_per_atom_in_ranges_from_the_fermi_level": {"−1.5 to 0 eV": 0.66, "−0.3 to 0 eV": 0.63, "0 to 0.3 eV": 0.69, "0 to 1.5 eV": 0.72}, "shares_at_the_fermi_level_percent": {"Zr 4d": 80, "Au 5d": 5, "O 2p": 1, "the rest": 14}, "states_at_the_fermi_level_per_eV_per_atom_of_its_element": {"Zr 4d": 0.86, "Au 5d": 0.16, "O 2p": 0.036}}, "ground_state": {"method": "r²SCAN", "program": "our DFT code", "energy_above_hull_meV_per_atom": 0, "magnetic_order": "none"}, "notes_on_the_results": {"notes": ["Within 1.5 eV of the Fermi level the density of states, per eV and atom and averaged over about 0.1 eV, is highest (1.04) at −1.15 eV. It stays above half of that from −2.33 to −0.93 eV, which reaches beyond those 1.5 eV. Within 1.5 eV of the Fermi level it is lowest (0.50) at −0.85 eV."]}, "run_times": {"this_property": ["Our DFT code, r²SCAN single point with density of states (10 atoms, 484 k-points, 3,200-point k-mesh for the density of states): 41 s on 16 vCPUs (AMD EPYC)."]}}